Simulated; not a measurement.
{"series": "A film of a polar (Pca2₁) fluorite-type crystal (111), 8 cation planes thick, at the polar bulk's lattice, between Ru(0001) electrodes", "what_changes": "the film", "about": "These values are gathered from the members' own records, and the series may have further members that aren't given here. A pair of members is compared in the methods that have both. The methods disagree on it if two put it in opposite orders, each by more than any stated margin, and it's otherwise too close to tell if one is within that margin. Signs are counted likewise. A percentage is null where the mean size is within the margin. Agreement between methods doesn't show that they're right.", "quantities": [{"quantity": "the electron barrier at the top electrode, with the polarisation pointing towards it, with HSE06's band edges, in eV", "methods_and_checks": ["Each is a shorted, periodic stack at 0 K, relaxed in r²SCAN+rVV10 in VASP from one domain, with interfaces that the learned potential PET-MAD proposed. The other methods are single points on that structure. The electrodes are strained onto the film, by amounts and in cells that can differ between members. An alloy is one ordered arrangement. A stack with an electrode of pure Fe, Co or Ni has collinear spin, and any other has no spin, even if it's magnetic. A barrier is the distance from the Fermi level to the film's band edge, extrapolated to its outermost cations along the straight line of the electrostatic potential at its middle's atoms, whose slope is the field. In a polar (001) fluorite that line is fitted with a tail from each face, which falls to 31% a plane, so its field is the one that the middle would have without the faces' distortions. The values with HSE06's edges are r²SCAN+rVV10's, moved by HSE06's shift of the edge in the film's bulk, so for one bulk their changes are r²SCAN+rVV10's own. These ideal interfaces miss our marks against measured ones, which are rough, oxidised and full of defects. Our 52 barriers with HSE06's edges are a mean of 0.6 eV (28%) off, counting three that we couldn't calculate as wholly wrong, and their changes between electrodes 0.47 eV (94%), with 71% of signs right. In GaN the Fermi level always came out too near the valence band, by up to 1.2 eV. In our own tests, HSE06 in the whole stack differed from its edges alone by a mean of 0.15 eV, and by up to 0.7 (25%). An electrode twice as thick moved two stacks' barriers by up to 0.07 eV (3%), and Quantum ESPRESSO matched VASP's PBEsol barriers to a mean of 0.01 eV (under 1%). Faces of nearly the same energy can have very different barriers, and the search can miss a lower one. Between HfO₂, Hf₀.₅Zr₀.₅O₂ and ZrO₂ on one electrode, beyond the usual shift between those films, 30% of the barriers differed by over 0.25 eV (14% of their mean), and the worst by 2.5 eV, which can reverse the change on switching. So such a difference may come from the face that was found, and not from the film or electrode."], "members": [{"member": "HfO₂", "note": "Its cell has 45 Å², with an electrode strained by up to 2%.", "HSE06's edges on r²SCAN+rVV10's line-up": 2.76}, {"member": "Hf₀.₅Zr₀.₅O₂", "note": "Its cell has 45 Å², with an electrode strained by up to 3%.", "HSE06's edges on r²SCAN+rVV10's line-up": 2.47}, {"member": "ZrO₂", "note": "Its cell has 46 Å², with an electrode strained by up to 3%.", "HSE06's edges on r²SCAN+rVV10's line-up": 2.3}]}, {"quantity": "the electron barrier at the top electrode, with the polarisation pointing towards it, in eV", "methods_and_checks": ["Each is a shorted, periodic stack at 0 K, relaxed in r²SCAN+rVV10 in VASP from one domain, with interfaces that the learned potential PET-MAD proposed. The other methods are single points on that structure. The electrodes are strained onto the film, by amounts and in cells that can differ between members. An alloy is one ordered arrangement. A stack with an electrode of pure Fe, Co or Ni has collinear spin, and any other has no spin, even if it's magnetic. A barrier is the distance from the Fermi level to the film's band edge, extrapolated to its outermost cations along the straight line of the electrostatic potential at its middle's atoms, whose slope is the field. In a polar (001) fluorite that line is fitted with a tail from each face, which falls to 31% a plane, so its field is the one that the middle would have without the faces' distortions. These ideal interfaces miss our marks against measured ones, which are rough, oxidised and full of defects. Our 52 barriers with HSE06's edges are a mean of 0.6 eV (28%) off, counting three that we couldn't calculate as wholly wrong, and their changes between electrodes 0.47 eV (94%), with 71% of signs right. In GaN the Fermi level always came out too near the valence band, by up to 1.2 eV. In our own tests, HSE06 in the whole stack differed from its edges alone by a mean of 0.15 eV, and by up to 0.7 (25%). An electrode twice as thick moved two stacks' barriers by up to 0.07 eV (3%), and Quantum ESPRESSO matched VASP's PBEsol barriers to a mean of 0.01 eV (under 1%). Faces of nearly the same energy can have very different barriers, and the search can miss a lower one. Between HfO₂, Hf₀.₅Zr₀.₅O₂ and ZrO₂ on one electrode, beyond the usual shift between those films, 30% of the barriers differed by over 0.25 eV (14% of their mean), and the worst by 2.5 eV, which can reverse the change on switching. So such a difference may come from the face that was found, and not from the film or electrode."], "members": [{"member": "HfO₂", "note": "Its cell has 45 Å², with an electrode strained by up to 2%.", "r²SCAN+rVV10": 2.34, "PBEsol": 2.04, "LDA": 1.95, "RPBE": 2.17, "TASK": 2.86}, {"member": "Hf₀.₅Zr₀.₅O₂", "note": "Its cell has 45 Å², with an electrode strained by up to 3%.", "r²SCAN+rVV10": 2.05, "PBEsol": 1.75, "LDA": 1.71, "RPBE": 1.83, "TASK": 2.43}, {"member": "ZrO₂", "note": "Its cell has 46 Å², with an electrode strained by up to 3%.", "r²SCAN+rVV10": 1.89, "PBEsol": 1.61, "LDA": 1.56, "RPBE": 1.67, "TASK": 2.24}], "agreement": {"margin": 0.05, "all methods": {"on_each_member's_sign": {"agree": 3, "disagree": 0}, "on_each_pair's_order": {"agree": 3, "disagree": 0}}, "PBEsol against r²SCAN+rVV10": {"on_each_member's_sign": {"agree": 3, "disagree": 0}, "on_each_pair's_order": {"agree": 3, "disagree": 0}, "mean_difference": -0.293, "mean_absolute_difference_as_percent_of_the_mean_size": 14.0, "mean_absolute_difference_in_changes_between_members_as_percent_of_their_mean_size": 4.4}, "LDA against r²SCAN+rVV10": {"on_each_member's_sign": {"agree": 3, "disagree": 0}, "on_each_pair's_order": {"agree": 3, "disagree": 0}, "mean_difference": -0.353, "mean_absolute_difference_as_percent_of_the_mean_size": 16.9, "mean_absolute_difference_in_changes_between_members_as_percent_of_their_mean_size": 13.3}, "RPBE against r²SCAN+rVV10": {"on_each_member's_sign": {"agree": 3, "disagree": 0}, "on_each_pair's_order": {"agree": 3, "disagree": 0}, "mean_difference": -0.203, "mean_absolute_difference_as_percent_of_the_mean_size": 9.7, "mean_absolute_difference_in_changes_between_members_as_percent_of_their_mean_size": 11.1}, "TASK against r²SCAN+rVV10": {"on_each_member's_sign": {"agree": 3, "disagree": 0}, "on_each_pair's_order": {"agree": 3, "disagree": 0}, "mean_difference": 0.417, "mean_absolute_difference_as_percent_of_the_mean_size": 19.9, "mean_absolute_difference_in_changes_between_members_as_percent_of_their_mean_size": 37.8}}}, {"quantity": "the electron barrier at the top electrode, with the polarisation pointing away from it, with HSE06's band edges, in eV", "methods_and_checks": ["Each is a shorted, periodic stack at 0 K, relaxed in r²SCAN+rVV10 in VASP from one domain, with interfaces that the learned potential PET-MAD proposed. The other methods are single points on that structure. The electrodes are strained onto the film, by amounts and in cells that can differ between members. An alloy is one ordered arrangement. A stack with an electrode of pure Fe, Co or Ni has collinear spin, and any other has no spin, even if it's magnetic. A barrier is the distance from the Fermi level to the film's band edge, extrapolated to its outermost cations along the straight line of the electrostatic potential at its middle's atoms, whose slope is the field. In a polar (001) fluorite that line is fitted with a tail from each face, which falls to 31% a plane, so its field is the one that the middle would have without the faces' distortions. The values with HSE06's edges are r²SCAN+rVV10's, moved by HSE06's shift of the edge in the film's bulk, so for one bulk their changes are r²SCAN+rVV10's own. These ideal interfaces miss our marks against measured ones, which are rough, oxidised and full of defects. Our 52 barriers with HSE06's edges are a mean of 0.6 eV (28%) off, counting three that we couldn't calculate as wholly wrong, and their changes between electrodes 0.47 eV (94%), with 71% of signs right. In GaN the Fermi level always came out too near the valence band, by up to 1.2 eV. In our own tests, HSE06 in the whole stack differed from its edges alone by a mean of 0.15 eV, and by up to 0.7 (25%). An electrode twice as thick moved two stacks' barriers by up to 0.07 eV (3%), and Quantum ESPRESSO matched VASP's PBEsol barriers to a mean of 0.01 eV (under 1%). Faces of nearly the same energy can have very different barriers, and the search can miss a lower one. Between HfO₂, Hf₀.₅Zr₀.₅O₂ and ZrO₂ on one electrode, beyond the usual shift between those films, 30% of the barriers differed by over 0.25 eV (14% of their mean), and the worst by 2.5 eV, which can reverse the change on switching. So such a difference may come from the face that was found, and not from the film or electrode."], "members": [{"member": "HfO₂", "note": "Its cell has 45 Å², with an electrode strained by up to 2%.", "HSE06's edges on r²SCAN+rVV10's line-up": 2.53}, {"member": "Hf₀.₅Zr₀.₅O₂", "note": "Its cell has 45 Å², with an electrode strained by up to 3%.", "HSE06's edges on r²SCAN+rVV10's line-up": 2.25}, {"member": "ZrO₂", "note": "Its cell has 46 Å², with an electrode strained by up to 3%.", "HSE06's edges on r²SCAN+rVV10's line-up": 2.04}]}, {"quantity": "the electron barrier at the top electrode, with the polarisation pointing away from it, in eV", "methods_and_checks": ["Each is a shorted, periodic stack at 0 K, relaxed in r²SCAN+rVV10 in VASP from one domain, with interfaces that the learned potential PET-MAD proposed. The other methods are single points on that structure. The electrodes are strained onto the film, by amounts and in cells that can differ between members. An alloy is one ordered arrangement. A stack with an electrode of pure Fe, Co or Ni has collinear spin, and any other has no spin, even if it's magnetic. A barrier is the distance from the Fermi level to the film's band edge, extrapolated to its outermost cations along the straight line of the electrostatic potential at its middle's atoms, whose slope is the field. In a polar (001) fluorite that line is fitted with a tail from each face, which falls to 31% a plane, so its field is the one that the middle would have without the faces' distortions. These ideal interfaces miss our marks against measured ones, which are rough, oxidised and full of defects. Our 52 barriers with HSE06's edges are a mean of 0.6 eV (28%) off, counting three that we couldn't calculate as wholly wrong, and their changes between electrodes 0.47 eV (94%), with 71% of signs right. In GaN the Fermi level always came out too near the valence band, by up to 1.2 eV. In our own tests, HSE06 in the whole stack differed from its edges alone by a mean of 0.15 eV, and by up to 0.7 (25%). An electrode twice as thick moved two stacks' barriers by up to 0.07 eV (3%), and Quantum ESPRESSO matched VASP's PBEsol barriers to a mean of 0.01 eV (under 1%). Faces of nearly the same energy can have very different barriers, and the search can miss a lower one. Between HfO₂, Hf₀.₅Zr₀.₅O₂ and ZrO₂ on one electrode, beyond the usual shift between those films, 30% of the barriers differed by over 0.25 eV (14% of their mean), and the worst by 2.5 eV, which can reverse the change on switching. So such a difference may come from the face that was found, and not from the film or electrode."], "members": [{"member": "HfO₂", "note": "Its cell has 45 Å², with an electrode strained by up to 2%.", "r²SCAN+rVV10": 2.1, "PBEsol": 1.82, "LDA": 1.74, "RPBE": 1.95, "TASK": 2.59}, {"member": "Hf₀.₅Zr₀.₅O₂", "note": "Its cell has 45 Å², with an electrode strained by up to 3%.", "r²SCAN+rVV10": 1.83, "PBEsol": 1.56, "LDA": 1.51, "RPBE": 1.63, "TASK": 2.19}, {"member": "ZrO₂", "note": "Its cell has 46 Å², with an electrode strained by up to 3%.", "r²SCAN+rVV10": 1.63, "PBEsol": 1.38, "LDA": 1.34, "RPBE": 1.44, "TASK": 1.96}], "agreement": {"margin": 0.05, "all methods": {"on_each_member's_sign": {"agree": 3, "disagree": 0}, "on_each_pair's_order": {"agree": 3, "disagree": 0}}, "PBEsol against r²SCAN+rVV10": {"on_each_member's_sign": {"agree": 3, "disagree": 0}, "on_each_pair's_order": {"agree": 3, "disagree": 0}, "mean_difference": -0.267, "mean_absolute_difference_as_percent_of_the_mean_size": 14.4, "mean_absolute_difference_in_changes_between_members_as_percent_of_their_mean_size": 6.4}, "LDA against r²SCAN+rVV10": {"on_each_member's_sign": {"agree": 3, "disagree": 0}, "on_each_pair's_order": {"agree": 3, "disagree": 0}, "mean_difference": -0.323, "mean_absolute_difference_as_percent_of_the_mean_size": 17.4, "mean_absolute_difference_in_changes_between_members_as_percent_of_their_mean_size": 14.9}, "RPBE against r²SCAN+rVV10": {"on_each_member's_sign": {"agree": 3, "disagree": 0}, "on_each_pair's_order": {"agree": 3, "disagree": 0}, "mean_difference": -0.18, "mean_absolute_difference_as_percent_of_the_mean_size": 9.7, "mean_absolute_difference_in_changes_between_members_as_percent_of_their_mean_size": 10.6}, "TASK against r²SCAN+rVV10": {"on_each_member's_sign": {"agree": 3, "disagree": 0}, "on_each_pair's_order": {"agree": 3, "disagree": 0}, "mean_difference": 0.393, "mean_absolute_difference_as_percent_of_the_mean_size": 21.2, "mean_absolute_difference_in_changes_between_members_as_percent_of_their_mean_size": 34.0}}}, {"quantity": "the upward polarisation in the film's middle, as a share of the bulk's at the same strain, after relaxing from the upward state", "methods_and_checks": ["Each is a shorted, periodic stack at 0 K, relaxed in r²SCAN+rVV10 in VASP from one domain, with interfaces that the learned potential PET-MAD proposed. The other methods are single points on that structure. The electrodes are strained onto the film, by amounts and in cells that can differ between members. An alloy is one ordered arrangement. A stack with an electrode of pure Fe, Co or Ni has collinear spin, and any other has no spin, even if it's magnetic. The barriers' changes on switching also miss our mark. Eight are a mean of 0.7 eV (130%) from measured ones, which is worse than guessing no change. SrRuO₃'s screening length on BaTiO₃ is 2.1 and 3.4 times two measured ones. An electrode twice as thick moved two stacks' changes by 0.05 eV (14 and 10%). Faces of nearly the same energy can have very different barriers, and the search can miss a lower one. Between HfO₂, Hf₀.₅Zr₀.₅O₂ and ZrO₂ on one electrode, beyond the usual shift between those films, 30% of the barriers differed by over 0.25 eV (14% of their mean), and the worst by 2.5 eV, which can reverse the change on switching. So such a difference may come from the face that was found, and not from the film or electrode."], "members": [{"member": "HfO₂", "note": "Its cell has 45 Å², with an electrode strained by up to 2%.", "r²SCAN+rVV10": 1.06}, {"member": "Hf₀.₅Zr₀.₅O₂", "note": "Its cell has 45 Å², with an electrode strained by up to 3%.", "r²SCAN+rVV10": 1.07}, {"member": "ZrO₂", "note": "Its cell has 46 Å², with an electrode strained by up to 3%.", "r²SCAN+rVV10": 1.09}]}, {"quantity": "the top electrode's electron barrier with the polarisation pointing away from it, less that with it pointing towards it, in eV", "methods_and_checks": ["Each is a shorted, periodic stack at 0 K, relaxed in r²SCAN+rVV10 in VASP from one domain, with interfaces that the learned potential PET-MAD proposed. The other methods are single points on that structure. The electrodes are strained onto the film, by amounts and in cells that can differ between members. An alloy is one ordered arrangement. A stack with an electrode of pure Fe, Co or Ni has collinear spin, and any other has no spin, even if it's magnetic. A barrier is the distance from the Fermi level to the film's band edge, extrapolated to its outermost cations along the straight line of the electrostatic potential at its middle's atoms, whose slope is the field. In a polar (001) fluorite that line is fitted with a tail from each face, which falls to 31% a plane, so its field is the one that the middle would have without the faces' distortions. A cubic electrode on a perovskite starts from one registry in both polarities, and otherwise each polarity has its own lowest interfaces. A change in their bonding can outweigh the imperfect screening, and reverse the sign. The barriers' changes on switching also miss our mark. Eight are a mean of 0.7 eV (130%) from measured ones, which is worse than guessing no change. SrRuO₃'s screening length on BaTiO₃ is 2.1 and 3.4 times two measured ones. An electrode twice as thick moved two stacks' changes by 0.05 eV (14 and 10%). Faces of nearly the same energy can have very different barriers, and the search can miss a lower one. Between HfO₂, Hf₀.₅Zr₀.₅O₂ and ZrO₂ on one electrode, beyond the usual shift between those films, 30% of the barriers differed by over 0.25 eV (14% of their mean), and the worst by 2.5 eV, which can reverse the change on switching. So such a difference may come from the face that was found, and not from the film or electrode."], "members": [{"member": "HfO₂", "note": "Its cell has 45 Å², with an electrode strained by up to 2%.", "r²SCAN+rVV10": -0.24, "PBEsol": -0.22, "LDA": -0.21, "RPBE": -0.22, "TASK": -0.27}, {"member": "Hf₀.₅Zr₀.₅O₂", "note": "Its cell has 45 Å², with an electrode strained by up to 3%.", "r²SCAN+rVV10": -0.22, "PBEsol": -0.19, "LDA": -0.2, "RPBE": -0.2, "TASK": -0.24}, {"member": "ZrO₂", "note": "Its cell has 46 Å², with an electrode strained by up to 3%.", "r²SCAN+rVV10": -0.26, "PBEsol": -0.23, "LDA": -0.23, "RPBE": -0.23, "TASK": -0.28}], "agreement": {"margin": 0.05, "all methods": {"on_each_member's_sign": {"agree": 3, "disagree": 0}, "on_each_pair's_order": {"agree": 0, "disagree": 0, "too_close_to_tell": 3}}, "PBEsol against r²SCAN+rVV10": {"on_each_member's_sign": {"agree": 3, "disagree": 0}, "on_each_pair's_order": {"agree": 0, "disagree": 0, "too_close_to_tell": 3}, "mean_difference": 0.0267, "mean_absolute_difference_as_percent_of_the_mean_size": 11.1, "mean_absolute_difference_in_changes_between_members_as_percent_of_their_mean_size": null}, "LDA against r²SCAN+rVV10": {"on_each_member's_sign": {"agree": 3, "disagree": 0}, "on_each_pair's_order": {"agree": 0, "disagree": 0, "too_close_to_tell": 3}, "mean_difference": 0.0267, "mean_absolute_difference_as_percent_of_the_mean_size": 11.1, "mean_absolute_difference_in_changes_between_members_as_percent_of_their_mean_size": null}, "RPBE against r²SCAN+rVV10": {"on_each_member's_sign": {"agree": 3, "disagree": 0}, "on_each_pair's_order": {"agree": 0, "disagree": 0, "too_close_to_tell": 3}, "mean_difference": 0.0233, "mean_absolute_difference_as_percent_of_the_mean_size": 9.7, "mean_absolute_difference_in_changes_between_members_as_percent_of_their_mean_size": null}, "TASK against r²SCAN+rVV10": {"on_each_member's_sign": {"agree": 3, "disagree": 0}, "on_each_pair's_order": {"agree": 0, "disagree": 0, "too_close_to_tell": 3}, "mean_difference": -0.0233, "mean_absolute_difference_as_percent_of_the_mean_size": 9.7, "mean_absolute_difference_in_changes_between_members_as_percent_of_their_mean_size": null}}}, {"quantity": "the top electrode's effective screening length, in Å", "methods_and_checks": ["Each is a shorted, periodic stack at 0 K, relaxed in r²SCAN+rVV10 in VASP from one domain, with interfaces that the learned potential PET-MAD proposed. The other methods are single points on that structure. The electrodes are strained onto the film, by amounts and in cells that can differ between members. An alloy is one ordered arrangement. A stack with an electrode of pure Fe, Co or Ni has collinear spin, and any other has no spin, even if it's magnetic. A barrier is the distance from the Fermi level to the film's band edge, extrapolated to its outermost cations along the straight line of the electrostatic potential at its middle's atoms, whose slope is the field. In a polar (001) fluorite that line is fitted with a tail from each face, which falls to 31% a plane, so its field is the one that the middle would have without the faces' distortions. The effective screening length is ε₀ times the barrier's change on switching, over the displacement field's. A cubic electrode on a perovskite starts from one registry in both polarities, and otherwise each polarity has its own lowest interfaces. A change in their bonding can outweigh the imperfect screening, and reverse the sign. The barriers' changes on switching also miss our mark. Eight are a mean of 0.7 eV (130%) from measured ones, which is worse than guessing no change. SrRuO₃'s screening length on BaTiO₃ is 2.1 and 3.4 times two measured ones. An electrode twice as thick moved two stacks' changes by 0.05 eV (14 and 10%). Faces of nearly the same energy can have very different barriers, and the search can miss a lower one. Between HfO₂, Hf₀.₅Zr₀.₅O₂ and ZrO₂ on one electrode, beyond the usual shift between those films, 30% of the barriers differed by over 0.25 eV (14% of their mean), and the worst by 2.5 eV, which can reverse the change on switching. So such a difference may come from the face that was found, and not from the film or electrode."], "members": [{"member": "HfO₂", "note": "Its cell has 45 Å², with an electrode strained by up to 2%.", "r²SCAN+rVV10": -0.031}, {"member": "Hf₀.₅Zr₀.₅O₂", "note": "Its cell has 45 Å², with an electrode strained by up to 3%.", "r²SCAN+rVV10": -0.029}, {"member": "ZrO₂", "note": "Its cell has 46 Å², with an electrode strained by up to 3%.", "r²SCAN+rVV10": -0.033}]}, {"quantity": "the field along the polarisation, in MV/cm", "methods_and_checks": ["Each is a shorted, periodic stack at 0 K, relaxed in r²SCAN+rVV10 in VASP from one domain, with interfaces that the learned potential PET-MAD proposed. The other methods are single points on that structure. The electrodes are strained onto the film, by amounts and in cells that can differ between members. An alloy is one ordered arrangement. A stack with an electrode of pure Fe, Co or Ni has collinear spin, and any other has no spin, even if it's magnetic. A barrier is the distance from the Fermi level to the film's band edge, extrapolated to its outermost cations along the straight line of the electrostatic potential at its middle's atoms, whose slope is the field. In a polar (001) fluorite that line is fitted with a tail from each face, which falls to 31% a plane, so its field is the one that the middle would have without the faces' distortions. A cubic electrode on a perovskite starts from one registry in both polarities, and otherwise each polarity has its own lowest interfaces. A change in their bonding can outweigh the imperfect screening, and reverse the sign. The barriers' changes on switching also miss our mark. Eight are a mean of 0.7 eV (130%) from measured ones, which is worse than guessing no change. SrRuO₃'s screening length on BaTiO₃ is 2.1 and 3.4 times two measured ones. An electrode twice as thick moved two stacks' changes by 0.05 eV (14 and 10%). Faces of nearly the same energy can have very different barriers, and the search can miss a lower one. Between HfO₂, Hf₀.₅Zr₀.₅O₂ and ZrO₂ on one electrode, beyond the usual shift between those films, 30% of the barriers differed by over 0.25 eV (14% of their mean), and the worst by 2.5 eV, which can reverse the change on switching. So such a difference may come from the face that was found, and not from the film or electrode."], "members": [{"member": "HfO₂", "note": "Its cell has 45 Å², with an electrode strained by up to 2%.", "r²SCAN+rVV10": 1.16, "PBEsol": 1.07, "LDA": 1.03, "RPBE": 1.08, "TASK": 1.32}, {"member": "Hf₀.₅Zr₀.₅O₂", "note": "Its cell has 45 Å², with an electrode strained by up to 3%.", "r²SCAN+rVV10": 1.08, "PBEsol": 0.94, "LDA": 0.96, "RPBE": 0.96, "TASK": 1.14}, {"member": "ZrO₂", "note": "Its cell has 46 Å², with an electrode strained by up to 3%.", "r²SCAN+rVV10": 1.25, "PBEsol": 1.1, "LDA": 1.09, "RPBE": 1.1, "TASK": 1.35}], "agreement": {"margin": 0.3, "all methods": {"on_each_member's_sign": {"agree": 3, "disagree": 0}, "on_each_pair's_order": {"agree": 0, "disagree": 0, "too_close_to_tell": 3}}, "PBEsol against r²SCAN+rVV10": {"on_each_member's_sign": {"agree": 3, "disagree": 0}, "on_each_pair's_order": {"agree": 0, "disagree": 0, "too_close_to_tell": 3}, "mean_difference": -0.127, "mean_absolute_difference_as_percent_of_the_mean_size": 10.9, "mean_absolute_difference_in_changes_between_members_as_percent_of_their_mean_size": null}, "LDA against r²SCAN+rVV10": {"on_each_member's_sign": {"agree": 3, "disagree": 0}, "on_each_pair's_order": {"agree": 0, "disagree": 0, "too_close_to_tell": 3}, "mean_difference": -0.137, "mean_absolute_difference_as_percent_of_the_mean_size": 11.7, "mean_absolute_difference_in_changes_between_members_as_percent_of_their_mean_size": null}, "RPBE against r²SCAN+rVV10": {"on_each_member's_sign": {"agree": 3, "disagree": 0}, "on_each_pair's_order": {"agree": 0, "disagree": 0, "too_close_to_tell": 3}, "mean_difference": -0.117, "mean_absolute_difference_as_percent_of_the_mean_size": 10.0, "mean_absolute_difference_in_changes_between_members_as_percent_of_their_mean_size": null}, "TASK against r²SCAN+rVV10": {"on_each_member's_sign": {"agree": 3, "disagree": 0}, "on_each_pair's_order": {"agree": 0, "disagree": 0, "too_close_to_tell": 3}, "mean_difference": 0.107, "mean_absolute_difference_as_percent_of_the_mean_size": 9.2, "mean_absolute_difference_in_changes_between_members_as_percent_of_their_mean_size": null}}}]}